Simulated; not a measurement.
{"formula": "LiPbPuBr6", "space_group": "P-31c", "property": "magnetic ground state among collinear orders", "method": {"name": "r²SCAN+U (U = 1 eV on Pu)", "program": "dft", "known_error": "Our tests don't give its error for the magnetic order of a compound of Np or Pu, and it can choose the wrong order, or give one to a crystal that really has none."}, "notes": ["The moments are spins alone, and a site's is that within a sphere whose radius is about 0.4 of its atom's shortest bond.", "The values with spin–orbit coupling rest on a further run, with no atom moved and the spins started along c. All the others leave it out. A small change in an actinide's spin doesn't show that the coupling matters little.", "The moments on plutonium are the spins alone, without the orbital moment, which opposes the spin and is usually as large or larger. The real moments on plutonium, and their order, may be quite different, or they may vanish. With five 5f electrons plutonium's real moment is about 1 μB at most, and with six it is zero, so a larger spin here doesn't mean a larger real moment.", "Without spin–orbit coupling, the gap in r²SCAN+U of a compound of Pb, Bi or Po can be far wider than the real one, as it is in PbTe and Bi₂Te₃.", "With spin–orbit coupling a gap in r²SCAN+U is usually too narrow, so it needn't be nearer the real one than the gap without."], "caution": "Some of these results are doubtful; see the notes after them.", "values": {"magnetic_order": "ferromagnetic", "kind_of_order_is_decided_in_this_method": false, "net_moment_μB_per_formula_unit": 5.0, "magnetisation_T": 0.2, "site_moments_μB": {"Pu": 4.81}, "with_spin_orbit": {"sizes_of_spin_moments_μB": {"Pu": 4.65}, "net_spin_moment_μB_per_formula_unit": 4.86}, "without_it_on_the_same_k_points": {"sizes_of_spin_moments_μB": {"Pu": 4.81}, "net_spin_moment_μB_per_formula_unit": 5.0}}, "structure": {"cell": {"a": 7.19, "c": 13.174}, "sites": [["Li", "2c", "1/3", "2/3", 0.25], ["Pb", "2b", 0, 0, 0], ["Pu", "2d", "2/3", "1/3", 0.25], ["Br", "12i", 0.0132, 0.3579, 0.1292]], "relaxed_in": "r²SCAN+U (U = 1 eV on Pu)", "starting_structure": "a calculated one from the Alexandria database"}, "ground_state": {"method": "r²SCAN+U", "program": "dft", "energy_above_hull_meV_per_atom": 19}, "notes_on_the_results": {"notes": ["The magnetic order is undecided, since the lowest states are too close to rank with confidence. One of them has opposed spins and no net moment, and the values are for another. The spins lie 7.2 Å or more apart and hardly couple, so they would be paramagnetic at all but the lowest temperatures.", "This is the lowest state found from nine collinear starts. With the full k-points, and relaxed only where that promised a gain, the best other state, in which the share of Pu–Pu pairs that are opposed is none at 7.17 Å and all at 7.78 Å, lies 0.2 meV per Pu higher.", "An order of the f orbitals strains the crystal by up to 0.5%, which is averaged out in the structure that is given.", "The electrons with a U may settle in several states, and this is the lowest that a search found in this cell. The orbitals with a U have less symmetry than the starting structure, and the atoms were free to follow. A run that starts from free atoms' orbitals, with high parallel spins, ends instead in a metal. That lies 55 meV per atom above the lowest state that a search of the orbitals finds, with both on a starting guess that a learned potential had relaxed and DFT hadn't."]}}